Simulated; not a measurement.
{"defect": "interstitial O", "place": "4.1 Å into the amorphous SiO₂ from interface 1, monoclinic ZrO₂(001) under amorphous SiO₂", "stack": "monoclinic ZrO₂(001) on amorphous SiO₂", "series": ["interstitial O beside site 257 in a stack of monoclinic HfO₂(001) on amorphous SiO₂, and in stacks of the same bonding, by the share of Zr among Hf and Zr"], "model": "The clean cell has 267 atoms and is 11.6 × 11.7 Å in the plane. It repeats 13 Å of monoclinic ZrO₂ and 14 Å of amorphous SiO₂, with no vacuum. The periodic stack has 13 Å of monoclinic ZrO₂(001), at its own lattice, and 14 Å of amorphous SiO₂, with two abrupt interfaces and no hydrogen. The glass was melted and quenched between the crystal's faces, with springs to keep the crystal whole, on the learned potential NEP89, and then annealed on the learned potential PET-MAD, while a restraint kept the layers from polarising along the normal. This one was chosen from 8 that r²SCAN relaxed, by their energies, gaps, built-in fields and odd coordinations. It was made with Hf, of which Zr then replaced all. r²SCAN aged it by keeping whichever of 419 local disturbances lowered it, and relaxed its atoms and its period. It is one model of many possible local structures.", "method": "Plane-wave PAW DFT in our DFT code, with waves that fade out about a cutoff of 510 eV and end at 561, the one k-point (¼, ¼, ¼) and 0.01 eV of Gaussian smearing. The meta-GGA r²SCAN and the screened hybrid HSE06 each relaxed all the atoms, at a fixed lattice. The learned potential PET-MAD, which knows no charge, relaxed 76 starts near this site and proposed 31 forms. Rough neutral single points, and then the relaxed states' orbitals, suggested which charges could be stable with the Fermi level between about -0.6 and 6.8 eV on HSE06's scale below. No charge past ±4 was tried, nor past ±2 in a cell that differs from the clean one only by an O atom or an added H. r²SCAN relaxed the likeliest forms, and some that were built by rule, with the charge +2, +1, 0, −1 or −2. In each charge that it held, it also relaxed any new form among the lowest two that another learned potential found from those forms and 32 or more distortions. That search had two rounds, whose starts and forms are counted together, repeats included. The second had more and other distortions, and handed up to twice as many forms to r²SCAN. Where the added atom had taken a like atom's site, the atoms were numbered anew so that the interstitial comes last, if that centred the model of the images better or let a lower form at the same place count. HSE06 relaxed the lowest of them and further starts, with the charge +1, 0, −1 or −2. Each charge's lowest state was then solved again, in every functional, with a free spin and a search for lower electronic states. A charge counts only if it stays at the defect. Its periodic images are removed by this study's own solution of Komsa and Pasquarello's model, with a Gaussian charge and a fitted dipole between layers of calculated permittivity, lined up at the far atoms. As a check, HSE06 relaxed each state again in a cell of twice the area, without that search. A layer's band edges are calculated apart, in the same functional on a k-mesh, and lined up by the potential at its inner atoms. They are the bulk material's, and lack a thin layer's confinement, though a monolayer's are those of the lone sheet. A crystal's have r²SCAN's shift from spin–orbit coupling, which nothing else has, and a glass's lie in the tails of its bands. No energy has vibrations or temperature.", "known_errors": "Against 10 measured levels of dangling bonds at Si and SiC under SiO₂, HSE06 was 0.58 eV off on average (28% of the gap). That failed our check, as it did no better between like cases than predicting no change. On Si its +1/0 levels were on average 0.31 eV too low (28%), and its 0/−1 levels 0.13 eV too high (12%). On SiC those of a C adatom over a second-layer C, which may not be the measured centre, were 2.01 eV too high (62%). Against 46 measured levels of main-group defects in bulk crystals, placed in the middle of such stacks' channels, HSE06 gave a value for 43, and was 0.13 eV off on average (7% of the gap). That missed our marks, but beat predicting no change between like cases. Against 24 measured levels of transition metals placed likewise, HSE06 was 0.18 eV off on average (13% of the gap). That passed our check. Against 9 measured levels in insulators, which are less surely assigned, HSE06 gave a value for 7, and was 0.54 eV off on average (8% of the insulator's calculated gap), mostly too low. That missed our marks, but beat predicting no change between like cases. Against 36 measured valence offsets at insulators, HSE06 was 0.73 eV off on average (36% of their size), mostly too low. That missed our marks, but beat predicting no change between like cases. HSE06's isotropic hyperfine couplings were a median of 22% from 9 measured ones. That missed our marks, but beat predicting no change between like cases. A 4×4 k-mesh moved r²SCAN's formation energies of seven defects by up to 0.03 eV (about 1%) in a stack on Si that is 12 Å wide, and a Si vacancy's by 0.18 eV (about 5%) in one of 11 Å. The search for forms had one round unless the method says two, and it can miss a lower one, above all in a glass. After one round, a harder search put some charge over 0.1 eV lower in r²SCAN in 18 of 70 random defects, by 0.55 eV on average (19% of those formation energies) and up to 1.3. After two, a third round did so in 8 of 50 others, by 0.47 eV on average (23% of those formation energies) and up to 1.0. A state with fewer than two unpaired electrons had our DFT code's light search for lower electronic states, and its standard one lowered none of 180 such states. In 139 defects, VASP's r²SCAN levels on the same structures differed by 0.02 eV on average (0.8% of the first layer's HSE06 gap).", "notes": ["The defect may have further levels in its own layer's wider gap, since a charge whose orbital lies in the bands of monoclinic ZrO₂ can't be kept on it here.", "In charge −2 it lies 2.4 Å into the amorphous SiO₂ from interface 1, monoclinic ZrO₂(001) under amorphous SiO₂."], "conventions": "Edges, levels and orbitals count from each functional's own valence edge of monoclinic ZrO₂, where that layer comes nearest to the defect. A formation energy has the Fermi level there, and exchanges atoms with O₂ molecules. Atoms keep their numbers in the clean stack. The near atoms' places count from the defect's centre, with z across the layers. Each is at its periodic image nearest that, so a bond may cross the cell's edge. An IAO charge is an atom's charge in our DFT code's intrinsic atomic orbitals. A distortion includes any shift of whole layers against each other, which so small a cell can exaggerate.", "band_edges_eV": {"HSE06": {"monoclinic ZrO₂": {"valence": 0.0, "conduction": 5.21}, "amorphous SiO₂": {"valence": -0.55, "conduction": 6.92}}, "HISS": {"monoclinic ZrO₂": {"valence": 0.0, "conduction": 6.04}, "amorphous SiO₂": {"valence": -0.62, "conduction": 7.92}}, "TASK": {"monoclinic ZrO₂": {"valence": 0.0, "conduction": 4.91}, "amorphous SiO₂": {"valence": -0.46, "conduction": 8.04}}, "r²SCAN": {"monoclinic ZrO₂": {"valence": 0.0, "conduction": 4.15}, "amorphous SiO₂": {"valence": -0.4, "conduction": 5.96}}, "G₀W₀ from HSE06, in the bulk crystal, on HSE06's scale, with no like correction to the defect's levels": {"known_error": "G₀W₀'s edges aren't shown to be better than the hybrids'. It has no vertex terms or vibrations, its gap of Si is 1.41 eV, or 26% over the 1.12 measured at room temperature, and a start from r²SCAN made seven crystals' gaps 6 to 15% narrower.", "monoclinic ZrO₂": {"valence": -0.73, "conduction": 5.27}}}, "lowest held charges as the Fermi level rises through the gap of monoclinic ZrO₂": {"HSE06": ["0", "−2"], "HISS": ["0", "−2"], "TASK": ["0", "−2"], "r²SCAN": ["0", "−2"]}, "charge_transition_levels": [{"charges": "0/−1", "eV": {"HSE06": 3.61, "HISS": 4.16, "TASK": 2.83, "r²SCAN": 2.72}, "against monoclinic ZrO₂": {"in the gap": ["HSE06", "HISS", "TASK", "r²SCAN"]}, "in_HSE06": {"both_charges_can_be_the_lowest": false, "mass_weighted_distortion_angstrom_root_u": 11.2, "note": "The two charges differ in their bonds, so the distortion and any relaxation energy include that rebonding, which may have a barrier.", "from the edges of monoclinic ZrO₂, eV": {"over_valence": 3.61, "under_conduction": 1.6}, "from the edges of amorphous SiO₂, eV": {"over_valence": 4.16, "under_conduction": 3.31}, "at the fixed atoms of charge −1": {"vertical_level_eV": 0.31, "relaxation_energy_eV": 3.31}, "eV in a cell of twice the area": 3.62}}, {"charges": "0/−2", "eV": {"HSE06": 3.1, "HISS": 3.73, "TASK": 2.59, "r²SCAN": 2.26}, "against monoclinic ZrO₂": {"in the gap": ["HSE06", "HISS", "TASK", "r²SCAN"]}, "in_HSE06": {"both_charges_can_be_the_lowest": true, "mass_weighted_distortion_angstrom_root_u": 19.6, "note": "The two charges differ in their bonds, so the distortion and any relaxation energy include that rebonding, which may have a barrier.", "from the edges of monoclinic ZrO₂, eV": {"over_valence": 3.1, "under_conduction": 2.11}, "from the edges of amorphous SiO₂, eV": {"over_valence": 3.64, "under_conduction": 3.83}, "eV in a cell of twice the area": 3.1}}, {"charges": "−1/−2", "eV": {"HSE06": 2.58, "HISS": 3.3, "TASK": 2.35, "r²SCAN": 1.8}, "against monoclinic ZrO₂": {"in the gap": ["HSE06", "HISS", "TASK", "r²SCAN"]}, "in_HSE06": {"both_charges_can_be_the_lowest": false, "mass_weighted_distortion_angstrom_root_u": 19.4, "note": "The two charges differ in their bonds, so the distortion and any relaxation energy include that rebonding, which may have a barrier.", "from the edges of monoclinic ZrO₂, eV": {"over_valence": 2.58, "under_conduction": 2.63}, "from the edges of amorphous SiO₂, eV": {"over_valence": 3.13, "under_conduction": 4.35}, "at the fixed atoms of charge −2": {"vertical_level_eV": 0.92, "relaxation_energy_eV": 1.66}, "eV in a cell of twice the area": 2.58}}], "U = E(q+1) + E(q−1) − 2E(q), in eV, by q": {"−1": {"HSE06": -1.03, "HISS": -0.86, "TASK": -0.49, "r²SCAN": -0.92}}, "charge_states": [{"charge": "0", "formation_energy_eV": {"HSE06": 1.27, "HISS": 1.27, "r²SCAN": 1.22}, "in_HSE06": {"net_spin_moment_mu_B": 0, "atoms": [{"atom": "O268", "bonds_angstrom": {"O218": 1.437, "Si186": 1.659}, "bond_angles_degrees": [112.6], "iao_charge": -0.5}, {"atom": "Si186", "bonds_angstrom": {"O142": 1.588, "O231": 1.603, "O192": 1.61, "O268": 1.659}, "bond_angles_degrees": [101.5, 105.3, 110.0, 111.0, 113.2, 116.0], "iao_charge": 1.86, "iao_charge_in_the_clean_stack": 1.86}, {"atom": "O218", "bonds_angstrom": {"O268": 1.437, "Si151": 1.662}, "bond_angles_degrees": [107.3], "iao_charge": -0.49, "iao_charge_in_the_clean_stack": -0.92}], "new_bonds_angstrom": {"Si186–O268": 1.66, "O218–O268": 1.44}, "broken_bonds_angstrom": {"Si186–O218": 2.58}, "largest_move_of_a_host_atom_angstrom": {"within 5 Å": 0.68, "beyond": 0.19}, "localised_orbitals": [{"eV": 0.08, "spin": "both", "filling": 1.0, "share_on_the_near_atoms": 0.86, "largest_shares": {"O268": 0.38, "O218": 0.37}}], "included_correction_for_periodic_images_eV": 0.0, "near_atoms_angstrom": {"O268": [0.0, 0.0, 0.0], "O218": [1.07, -0.03, -0.96], "Si186": [-1.31, 0.87, -0.54], "Si151": [1.64, -1.6, -1.01], "O192": [-2.49, 0.28, 0.38], "O142": [-1.6, 0.57, -2.07], "O231": [-1.17, 2.47, -0.44], "O261": [1.82, -2.17, 0.48], "Si179": [-2.65, -1.1, 1.21], "O225": [-1.69, -1.0, 2.49], "O136": [-2.16, -2.4, 0.36], "O232": [0.7, -2.63, -1.81], "O257": [-0.56, 2.89, 2.01], "O237": [2.93, -1.41, -1.99], "Si165": [-1.45, 3.47, 0.8], "O248": [-0.68, -1.27, -3.57], "O264": [0.24, -2.86, 2.61]}}, "change of HSE06's formation energy in a cell of twice the area, eV": 0.0, "higher_forms_without_the_electronic_search": {"r²SCAN": [{"eV_higher": 0.34, "net_spin_moment_mu_B": 0, "new_bonds_angstrom": {"Si186–O268": 1.67, "O218–O268": 1.47}, "broken_bonds_angstrom": {"Si186–O218": 2.32}}, {"eV_higher": 0.75, "net_spin_moment_mu_B": 0, "new_bonds_angstrom": {"Si176–O268": 1.65, "O257–O268": 1.48}, "broken_bonds_angstrom": {"Si176–O257": 2.46}}, {"eV_higher": 0.84, "net_spin_moment_mu_B": 0, "new_bonds_angstrom": {"Si175–O268": 1.66, "O246–O268": 1.48}, "broken_bonds_angstrom": {"Si175–O246": 2.34}}, {"eV_higher": 0.95, "net_spin_moment_mu_B": 0, "new_bonds_angstrom": {"Si154–O268": 1.66, "O210–O268": 1.48}, "broken_bonds_angstrom": {"Si154–O210": 2.46}}, {"eV_higher": 1.04, "net_spin_moment_mu_B": 0, "new_bonds_angstrom": {"Si176–O268": 1.65, "O210–O268": 1.47}, "broken_bonds_angstrom": {"Si176–O210": 2.29}}, {"eV_higher": 1.2, "net_spin_moment_mu_B": 0, "new_bonds_angstrom": {"Si176–O268": 1.65, "O222–O268": 1.44}, "broken_bonds_angstrom": {"Si176–O222": 2.49}}, {"eV_higher": 1.49, "net_spin_moment_mu_B": 2, "new_bonds_angstrom": {"Si186–O268": 1.99}}, {"eV_higher": 1.54, "net_spin_moment_mu_B": 0, "new_bonds_angstrom": {"Si186–O268": 1.86, "O257–O268": 1.53}}]}}, {"charge": "−1", "formation_energy_eV": {"HSE06": 4.88, "HISS": 5.43, "r²SCAN": 3.94}, "in_HSE06": {"net_spin_moment_mu_B": 1, "atoms": [{"atom": "O268", "bonds_angstrom": {"Si186": 1.655}, "iao_charge": -0.56}], "new_bonds_angstrom": {"Si186–O268": 1.66}, "largest_move_of_a_host_atom_angstrom": {"within 5 Å": 0.65, "beyond": 0.43}, "hirshfeld_spins": {"O268": 0.83}, "hyperfine_couplings_MHz": [{"atom": "O268", "isotope": "O-17", "isotropic": -43.4, "principal_values": [-316.2, 91.3, 94.7]}, {"atom": "O218", "isotope": "O-17", "isotropic": -27.6, "principal_values": [-52.8, -15.1, -15.0]}, {"atom": "O231", "isotope": "O-17", "isotropic": -19.6, "principal_values": [-49.8, -4.6, -4.4]}, {"atom": "Si186", "isotope": "Si-29", "isotropic": 46.9, "principal_values": [44.9, 47.4, 48.5]}], "localised_orbitals": [{"eV": 0.63, "spin": "up", "filling": 1.0, "share_on_the_near_atoms": 0.93, "largest_shares": {"O268": 0.51, "O218": 0.28}}, {"eV": 0.87, "spin": "down", "filling": 1.0, "share_on_the_near_atoms": 0.91, "largest_shares": {"O231": 0.34, "O268": 0.27, "O218": 0.19}}, {"eV": 0.95, "spin": "up", "filling": 1.0, "share_on_the_near_atoms": 0.91, "largest_shares": {"O231": 0.41, "O268": 0.26, "O218": 0.14}}, {"eV": 1.15, "spin": "down", "filling": 1.0, "share_on_the_near_atoms": 0.96, "largest_shares": {"O268": 0.68}}, {"eV": 5.62, "spin": "down", "filling": 0.0, "share_on_the_near_atoms": 0.94, "largest_shares": {"O268": 0.76}}], "included_correction_for_periodic_images_eV": 0.15, "near_atoms_angstrom": {"O218": [0.25, -0.51, -0.87], "Si186": [-0.71, 0.95, -0.66], "O268": [0.76, 1.64, -0.37], "O192": [-1.81, 0.29, 0.4], "Si151": [1.35, -1.62, -1.0], "O142": [-1.48, 0.76, -2.11], "Si179": [-2.34, -0.99, 1.18], "O261": [1.77, -2.17, 0.46], "O231": [-1.33, 2.57, -0.52], "O225": [-1.53, -1.05, 2.57], "O136": [-2.09, -2.4, 0.41], "O257": [-0.55, 2.83, 1.97], "O232": [0.77, -2.87, -1.88], "O237": [2.68, -1.24, -1.93], "Si165": [-1.44, 3.48, 0.77], "O248": [-0.66, -1.27, -3.57], "O264": [0.33, -2.94, 2.69]}}, "change of HSE06's formation energy in a cell of twice the area, eV": 0.01, "higher_forms_without_the_electronic_search": {"r²SCAN": [{"eV_higher": 0.49, "net_spin_moment_mu_B": 1, "new_bonds_angstrom": {"Si179–O268": 1.68, "Si186–O268": 1.88}}, {"eV_higher": 0.55, "net_spin_moment_mu_B": 1, "new_bonds_angstrom": {"Si165–O268": 1.65}}]}}, {"charge": "−2", "formation_energy_eV": {"HSE06": 7.46, "HISS": 8.73, "r²SCAN": 5.73}, "in_HSE06": {"net_spin_moment_mu_B": 0, "atoms": [{"atom": "O268", "bonds_angstrom": {"Si189": 1.599, "Si151": 1.866}, "bond_angles_degrees": [91.7], "iao_charge": -0.96}, {"atom": "Si189", "bonds_angstrom": {"O268": 1.599, "O232": 1.645, "O242": 1.646, "O244": 1.654}, "bond_angles_degrees": [90.8, 99.1, 103.5, 116.1, 121.0, 126.7], "iao_charge": 1.74, "iao_charge_in_the_clean_stack": 1.79}, {"atom": "O248", "bonds_angstrom": {"Si171": 1.633, "Zr48": 1.95}, "bond_angles_degrees": [104.6], "iao_charge": -0.82, "iao_charge_in_the_clean_stack": -0.9}], "new_bonds_angstrom": {"O133–Si171": 2.04, "Si151–O268": 1.87, "Si189–O268": 1.6}, "broken_bonds_angstrom": {"Si189–O248": 3.28}, "largest_move_of_a_host_atom_angstrom": {"within 5 Å": 1.36, "beyond": 0.46}, "localised_orbitals": [{"eV": 1.39, "spin": "both", "filling": 1.0, "share_on_the_near_atoms": 0.97, "largest_shares": {"O268": 0.59, "O232": 0.2}}, {"eV": 1.66, "spin": "both", "filling": 1.0, "share_on_the_near_atoms": 0.79, "largest_shares": {"O268": 0.35, "O232": 0.33, "O248": 0.14}}], "included_correction_for_periodic_images_eV": 0.39, "near_atoms_angstrom": {"O218": [0.5, -0.22, -0.66], "Si186": [-0.9, 0.53, -0.7], "O192": [-2.12, -0.27, 0.05], "O231": [-0.81, 2.02, -0.05], "Si151": [1.06, -1.82, -1.08], "O261": [1.37, -2.24, 0.5], "O142": [-1.5, 0.93, -2.15], "O232": [-0.44, -2.13, -1.81], "Si179": [-2.48, -1.44, 1.06], "O225": [-1.59, -1.23, 2.39], "O237": [2.42, -1.28, -1.94], "Si165": [-1.37, 3.16, 0.92], "O136": [-2.11, -2.93, 0.54], "O257": [-0.68, 2.84, 2.35], "O248": [-0.81, -0.82, -3.85], "Si171": [-1.54, 0.63, -3.71], "O268": [1.39, -3.55, -1.7], "O264": [0.34, -3.07, 2.84], "Si189": [-0.07, -3.65, -2.35], "O242": [-1.27, -4.48, -1.6], "Zr48": [0.49, -0.58, -5.29], "O244": [-0.14, -4.18, -3.91]}}, "change of HSE06's formation energy in a cell of twice the area, eV": 0.01, "higher_forms_without_the_electronic_search": {"r²SCAN": [{"eV_higher": 1.48, "net_spin_moment_mu_B": 0, "new_bonds_angstrom": {"Si179–O268": 1.68, "Si186–O268": 1.78}}, {"eV_higher": 2.17, "net_spin_moment_mu_B": 0, "new_bonds_angstrom": {"Si165–O268": 1.65, "Si186–O268": 1.75}}]}}], "to_add_to_HSE06's_formation_energies_eV": {"with O from amorphous SiO₂ that is in equilibrium with the element Si": 4.29}, "charges_tried_and_not_held": {"HSE06": {"+1": "the charge or a change of bonds went elsewhere in the stack"}, "r²SCAN": {"+2": "the charge or a change of bonds went elsewhere in the stack", "+1": "a hole lay in the stack's own filled states, wholly or in part"}}, "agreement_of_the_functionals": {"formation_energies_of_one_sign": "3 of 3"}, "run_times": ["r²SCAN relaxation in our DFT code, 45 runs (267 to 268 atoms): 86 to 1,708 s each on 16 vCPUs (AMD EPYC, AMD EPYC 9755, Intel Xeon, Intel Xeon Platinum 8488C).", "search of the defect's forms with the learned potential PET-MAD, 2 runs (268 atoms): 378 to 719 s each on 16 vCPUs (AMD EPYC, Intel Xeon).", "r²SCAN single point with a search for lower states in our DFT code, 4 runs (267 to 268 atoms): 254 to 683 s each on 16 vCPUs (AMD EPYC, AMD EPYC 9755).", "r²SCAN rough single points on the proposed forms in our DFT code, 8 runs (268 atoms): 157 to 322 s each on 16 vCPUs (AMD EPYC, AMD EPYC 9755, Intel Xeon).", "relaxations with a learned potential, and not DFT, 6 runs (268 atoms): 9 to 24 s each on one shared H100.", "HSE06 relaxation in our DFT code, 3 runs (267 to 268 atoms): 598 to 2,823 s each on 16 vCPUs (AMD EPYC, Intel Xeon).", "HSE06 single point with a search for lower states in our DFT code, 4 runs (267 to 268 atoms): 864 to 1,512 s each on 32 vCPUs (AMD EPYC, Intel Xeon).", "HSE06 relaxation in our DFT code, 4 runs (268 atoms): 1,085 to 1,757 s each on 32 vCPUs (AMD EPYC, Intel Xeon).", "r²SCAN single point with a search for lower states in our DFT code, 3 runs (268 atoms): 17 to 18 s each on one H100.", "HSE06 single point with a search for lower states in our DFT code, 6 runs (268 atoms): 49 to 219 s each on one H100.", "HISS single point with a search for lower states in our DFT code, 4 runs (267 to 268 atoms): 69 to 74 s each on one H100.", "TASK single point with a search for lower states in our DFT code, 3 runs (268 atoms): 16 to 29 s each on one H100.", "TASK single point with a search for lower states in our DFT code (267 atoms): 221 s on 16 vCPUs (AMD EPYC).", "r²SCAN relaxation in our DFT code (267 atoms): 19 s on one H100.", "HSE06 relaxation in our DFT code (534 atoms): 2,003 s on 60 vCPUs (Intel Xeon).", "HSE06 relaxation in our DFT code, 3 runs (535 atoms): 59 to 155 s each on one H100."]}